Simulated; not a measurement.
{"formula": "CrMn2NiN", "space_group": "P-4m2", "property": "magnetocrystalline anisotropy and orbital moments", "method": {"name": "r²SCAN with spin–orbit coupling, in the projected form, by second variation, summed by tetrahedra, without the spins' canting", "program": "dft", "known_error": "On 20 ferromagnetic metals in our tests, given their measured structures and orders, it had the measured easy direction for 16 and the anisotropy constant within a factor of two for 10, but another order can reverse its sign. r²SCAN has no unique form for spins that can tilt. On 60 random magnets with small cells, in the DFT code but with smearing, older PAW data and coarser k-meshes, the spin–orbit part in its multicollinear form, which we trust less, differed from the projected form's by a median of 21%, and had the other sign for 6."}, "notes": ["In the calculated order, spins are opposed in all of the Cr–Mn pairs at 2.64 Å and in all of the Mn–Mn pairs at 2.76 Å. The real crystal's pattern can be another.", "An element's sites are numbered as they come in the structure.", "The remaining notes are on the crystal's structure and ground state.", "r²SCAN can give a metal moments that are too large, or that the real one lacks, and can choose the wrong order.", "r²SCAN's large moments on Mn made several metals' volumes over 5% too large in our tests."], "caution": "The crystal's structure or ground state is in some doubt; see the notes after the results.", "values": {"anisotropy_constant_MJ_per_m3": -0.26, "anisotropy_energy_meV_per_magnetic_atom": -0.031, "easy_plane_at_right_angles_to": "c", "direction_is_clear_of_the_k_point_error": true, "orbital_moments_μB": {"spins along c": {"Cr": -0.002, "Mn": 0.005, "Ni": 0.007}, "spins along a": {"Cr": -0.01, "Mn": 0.011, "Ni": 0.004}}}, "structure": {"cell": {"a": 3.873, "c": 3.901}, "sites": [["Cr", "1a", 0, 0, 0], ["Mn", "2g", 0, 0.5, 0.4611], ["Ni", "1b", 0.5, 0.5, 0], ["N", "1d", 0, 0, 0.5]], "relaxed_in": "r²SCAN", "starting_structure": "a calculated one from the Alexandria database"}, "ground_state": {"method": "r²SCAN", "program": "dft", "energy_above_hull_meV_per_atom": 121, "magnetic_order": "antiferromagnetic", "kind_of_order_is_decided_in_this_method": false}, "notes_on_the_results": {"notes": ["Spin–orbit coupling is added to the collinear state by second variation. In r²SCAN the spin moments within atomic spheres are Cr ±2.33, Mn ±3.04, Ni ±0.05 μB. The magnetic atoms are taken to be those of Cr and Mn.", "The spins lie in the plane at right angles to c. Along c they cost 0.0312 meV per magnetic atom more, so K = −0.257 MJ/m³, to within about 0.014 from the k-points and how they are summed.", "In meV per magnetic atom, the energy along a less that along c is made of −0.056 from spin–orbit coupling in second variation with smearing, +0.000 from removing the smearing and +0.024 from the dipolar fields between the atoms (without a sample's shape). Half the change in each element's spin–orbit energy is Cr −0.042, Mn −0.001, Ni −0.015, N +0.001. That splits what two elements cause together equally between them, and would add up to the first part if second order were exact.", "Orbital moments are means over a site's atoms, projected on orthogonalised (Löwdin) atomic orbitals, in second variation, and positive where parallel to the atom's spin.", "The dipolar part is summed over the spin density of the run without spin–orbit coupling. It leaves out each atom's field on itself, taking an atom to be all the points that lie nearest to it. With touching spheres as the atoms, it would be +0.025 meV per magnetic atom, in place of +0.024.", "In its projected form, r²SCAN sees the spin density only along the direction that is being tested, so a tilt of the spins away from that direction has no exchange field. Symmetry lets the spins cant when they lie along some of these directions. The projected form leaves out the energy of that canting, which can exceed the whole anisotropy, and reverse its sign.", "The finest k-mesh has 3,456 points. The directions' energies are summed on it by tetrahedra, which have no smearing but converge more slowly with the k-mesh. The density, the spin and orbital moments and the elements' shares have a Gaussian smearing of 0.1 eV. The PAW data and the cutoff, of 561 eV, are the defaults of the DFT code.", "The anisotropy is for 0 K, and includes the dipolar energy. We haven't tested the orbital moments against measurements. The anisotropy belongs to the distorted crystal, and can be quite different in space group P4/mmm, with which the relaxation began.", "The remaining notes are on the crystal's structure and ground state.", "The crystal's relaxation began in space group P4/mmm with 5 atoms in the primitive cell, and didn't keep that symmetry.", "The magnetic order is undecided, since the lowest states are too close to rank with confidence."]}, "run_times": {"this_property": ["r²SCAN single point (10 atoms, 432 k-points, spin-polarised): 24 s on 4 vCPUs (Intel Xeon).", "NumPy and SciPy, dipolar sum over the spin density: 3 s on 4 vCPUs (Intel Xeon).", "r²SCAN single point with force-theorem magnetic anisotropy, continued from the converged state (10 atoms, 432 k-points, 3,456-point k-mesh for the non-self-consistent bands, spin-polarised): 5.2 min on 4 vCPUs (Intel Xeon).", "Together these used 23 vCPU-minutes."]}}